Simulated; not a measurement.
{"formula": "LaYBiO2", "space_group": "I4mm", "property": "electric field gradients and quadrupole couplings", "method": {"name": "r²SCAN", "program": "dft", "known_error": "In our tests on 74 crystals, 83 quadrupole couplings of various elements lay typically 10% from the measured ones, and within 25% four times in five, though small ones can be far off."}, "notes": ["The gradients are for atoms at rest. Vzz is the tensor's principal value of largest size. A coupling is the size of eQVzz/h, for the isotope's tabulated quadrupole moment Q (Stone, IAEA, INDC(NDS)-0833, 2021, and for Bi arXiv:2503.19488). The gradients are calculated with harder PAW data than usual, which can change the gradients at elements other than Bi by about a tenth.", "Spin–orbit coupling is left out, which can move the gradients at and beside Bi. In our tests it moved some heavy elements' by next to nothing, and Bi's in Bi₂Se₃ by over half."], "caution": "Some of these results are doubtful; see the notes after them.", "values": {"sites": {"La": {"Vzz_1e21_V_per_m2": 1.09, "asymmetry": 0.0, "isotope": "139La", "quadrupole_coupling_size_MHz": 5.45, "highest_NQR_line_MHz": 1.17}, "Y": {"Vzz_1e21_V_per_m2": 7.17, "asymmetry": 0.0}, "Bi": {"Vzz_1e21_V_per_m2": -79.1, "asymmetry": 0.0, "Vzz_axis": "along c", "isotope": "209Bi", "quadrupole_coupling_size_MHz": 807, "highest_NQR_line_MHz": 135}, "O": {"Vzz_1e21_V_per_m2": -1.2, "asymmetry": 0.3, "isotope": "17O", "quadrupole_coupling_size_MHz": 0.742, "highest_NQR_line_MHz": 0.219}}}, "structure": {"cell": {"a": 3.968, "c": 13.899}, "sites": [["La", "2a", 0, 0, 0], ["Y", "2a", 0, 0, 0.333], ["Bi", "2a", 0, 0, 0.671], ["O", "4b", 0, 0.5, 0.4087]], "relaxed_in": "r²SCAN", "starting_structure": "a calculated one from the Open Quantum Materials Database"}, "ground_state": {"method": "r²SCAN", "program": "dft", "energy_above_hull_meV_per_atom": 20, "magnetic_order": "none"}, "notes_on_the_results": {"notes": ["By Löwdin's projections, Bi's p orbital along the axis of Vzz holds 1.45 electrons, and the two across it 1.16 each on average. These counts move charge from anions to cations, so they compare only between sites with like neighbours, and to about 0.03 electron. In our tests such counts followed large changes of a gradient, but not always those of about 10%.", "At La, Y and O, a coarser mesh of k-points may change the gradient by up to a quarter, or by 0.04 × 10²¹ V/m² where it is small."]}, "run_times": {"this_property": ["r²SCAN single point with electric field gradients, 2 runs (5 atoms, 800 eV cutoff): 43 s (1,728 k-points) and 81 s (3,888 k-points) on 4 vCPUs (AMD EPYC).", "r²SCAN single point (5 atoms, 800 k-points): 18 s on 4 vCPUs (AMD EPYC).", "Together these used 9.5 vCPU-minutes."]}}